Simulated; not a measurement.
{"material": "amorphous SiO₂/largely crystalline HfO₂ with an oxide layer of 75% Ba and 25% Mg", "family": "dipole layers between amorphous silica and largely crystalline hafnia", "design": {"dopant": "Ba", "codopant": "Mg", "share": 25}, "added_cations_1e14_per_cm2": {"Ba": 5.44, "Mg": 1.81}, "method": "Learned potentials made this structure. NEP89 quenched the two films, and PET-MAD relaxed them, and then, with every mass set to 25 u, melted the middle of the stack at 5000 K, held it at 3200 K for 4.5 ps, cooled it to 1400 K in 9 ps and then to 100 K, and relaxed it. r²SCAN at 500 eV (PAW, Γ point, dipole correction) then relaxed it for up to 12 steps, towards 0.12 eV/Å. Atoms tagged 0 stayed where the potentials put them, and those tagged 2 moved as one body. The undoped stacks' and crystalline oxides' values were calculated beforehand in the DFT code, with the same PAW files. A threshold shift is the vacuum step of a blank, which is the same stack with a layer of HfO₂, less this stack's.", "check_against_measurements": "This method missed its check: for six elements, differences between mean shifts were 0.32 V off, where 0.25 was allowed and predicting no change gives 0.44. That supports a large change's direction, and not its size. The other quantities are unchecked. No measured shift was compared for Ba.", "limits": "There is no silicon channel, gate metal or fixed charge, and the layer was put at the interface by hand. The potentials have no explicit long-range electrostatics. PET-MAD's energies favour large dipoles more than r²SCAN's do, so it probably exaggerates differences between layers. The slab's free faces can set its gap. The melt's height is fixed by an assumed volume for each oxide, which the added thickness mostly repeats.", "note": "This is one small glass. Its step scatters from glass to glass by 0.6 to 1.2 V, depending on the layer, so only the mean of many is a prediction. A state's shares are as the DFT code divides it among the atoms, and another division would give other shares.", "zero_of_the_shifts": "The blank only adds HfO₂ to HfO₂, which should shift nothing, yet its vacuum step lies 0.26 ± 0.05 V from that of the stack with no layer, for an unknown cause. So the zero of these shifts is unsure by about that much, and those from the blank were mostly more negative than the measured ones.", "threshold_shift_of_all_cells_V": {"mean": -1.314, "standard_error": 0.082, "cells": 126, "mean_from_the_stack_with_no_layer": -1.048}, "r2SCAN": {"vacuum_step_hafnia_less_silica_eV": 0.3, "slab_gap_eV": 4.058, "highest_filled_state_shares": {"O": 0.95, "Si": 0.0, "Hf": 0.04, "Ba": 0.01, "Mg": 0.0}, "lowest_empty_state_shares": {"O": 0.71, "Si": 0.25, "Hf": 0.0, "Ba": 0.03, "Mg": 0.0}, "threshold_shift_V": -1.888, "largest_force_left_eV_per_angstrom": 0.066, "dopants": {"Ba": {"effective_coordination_number": 5.29, "oxygen_bond_angstrom": 2.706, "share_of_its_oxygens_on_Si": 0.48, "share_of_its_oxygens_on_Hf": 0.6}, "Mg": {"effective_coordination_number": 4.98, "oxygen_bond_angstrom": 2.039, "share_of_its_oxygens_on_Si": 0.11, "share_of_its_oxygens_on_Hf": 0.89}}, "Si_O_Si_bridges": 44, "oxygens_on_one_Si": 8, "O_O_bonds": 0}, "structure_from_the_learned_potentials": {"cell_angstrom": [10.5, 10.5, 29.0], "elements": "O Si O O Si O O O O O O O Si Si O O Si Si O O Si O O O O O O Si Si O Si Si O Si Si Si O Si O O O Si Si O O O O O Si Si O O Si Si O O O O O O Si O O O O Si O O O O Si O O O O Hf O O Hf O O O O O O O Hf O O O O O O Hf O O O O Hf O O O Hf Hf O O Hf Hf O O O O O O O O Hf O Hf O Hf Hf O Hf O Hf O Hf O Hf Hf O Hf O O Hf O Hf Hf O O Hf O Hf Ba O O Ba Ba Ba Ba O O O O O O Mg Mg Ba", "tags": "1110101000100111000001001001111110110001010111110001001000010100101100101222221122111122212121221122121111222111111212221222212121112121222112111111111111111111", "positions_angstrom": [[2.223, 5.075, 10.129], [1.805, 9.565, 12.954], [5.657, 9.457, 12.577], [10.174, 3.996, 5.12], [4.478, 8.689, 11.796], [6.128, 1.006, 5.597], [6.023, 1.383, 10.329], [4.032, 7.667, 8.221], [0.287, 7.834, 7.435], [8.171, 8.088, 7.785], [4.778, 7.168, 11.399], [9.475, 1.37, 5.511], [5.433, 10.312, 6.492], [3.454, 4.193, 9.482], [9.959, 8.587, 9.759], [0.658, 8.754, 12.049], [9.619, 8.668, 8.185], [2.504, 10.096, 6.753], [2.319, 4.42, 5.498], [2.261, 8.677, 5.951], [0.765, 8.012, 5.891], [6.84, 6.767, 9.854], [1.303, 0.606, 6.38], [10.314, 9.224, 5.28], [0.151, 6.327, 11.041], [5.412, 8.695, 6.174], [7.575, 3.194, 5.421], [7.598, 2.478, 13.387], [7.141, 9.935, 13.075], [4.854, 4.904, 10.015], [5.899, 5.015, 13.634], [7.585, 1.173, 10.896], [10.325, 4.07, 9.684], [4.936, 7.294, 6.917], [5.739, 6.017, 10.814], [0.779, 4.83, 10.838], [6.409, 2.52, 7.724], [6.594, 1.3, 8.785], [6.242, 6.45, 7.364], [3.206, 2.71, 10.025], [8.523, 5.543, 8.343], [0.573, 7.855, 10.733], [10.264, 0.127, 6.164], [8.166, 1.197, 9.36], [8.89, 2.855, 14.259], [1.994, 7.865, 9.945], [4.304, 5.04, 13.799], [6.458, 5.396, 12.112], [9.132, 2.937, 5.828], [0.816, 5.0, 5.752], [6.099, 10.469, 7.975], [1.501, 9.327, 14.484], [6.217, 2.586, 6.099], [9.75, 4.507, 8.217], [0.803, 3.867, 12.137], [9.269, 3.171, 7.432], [0.504, 5.069, 7.35], [4.152, 6.164, 6.04], [0.719, 6.55, 5.187], [4.113, 9.382, 10.351], [3.755, 4.588, 6.271], [6.717, 5.656, 14.829], [2.544, 9.824, 8.345], [3.454, 4.271, 7.834], [7.904, 10.28, 11.639], [7.463, 6.754, 8.357], [3.189, 8.643, 12.754], [7.86, 9.064, 14.156], [3.888, 0.28, 6.351], [4.923, 3.544, 5.772], [3.213, 8.625, 9.238], [9.679, 10.195, 7.627], [3.133, 0.507, 16.527], [2.812, 2.477, 21.86], [0.087, 2.469, 22.055], [4.216, 7.718, 22.35], [2.845, 0.72, 23.811], [8.096, 0.72, 23.812], [7.763, 2.522, 19.796], [0.719, 7.896, 16.743], [0.08, 5.965, 22.06], [8.09, 4.219, 23.826], [0.257, 5.652, 14.385], [8.933, 2.47, 18.168], [1.61, 7.46, 19.668], [3.819, 9.126, 18.118], [9.463, 4.216, 22.351], [2.84, 4.217, 23.821], [0.406, 0.714, 23.87], [9.557, 5.963, 18.229], [2.804, 5.963, 21.863], [1.996, 0.512, 12.286], [8.054, 5.963, 21.865], [7.93, 6.042, 19.601], [8.063, 2.479, 21.865], [0.087, 9.463, 22.052], [6.885, 6.507, 17.854], [4.106, 7.692, 20.249], [1.554, 2.468, 23.443], [8.093, 7.716, 23.816], [1.068, 9.794, 18.83], [5.652, 7.723, 23.88], [5.409, 7.746, 18.5], [0.262, 3.769, 14.307], [0.372, 0.79, 16.569], [9.292, 4.185, 20.227], [4.216, 4.22, 22.35], [6.805, 2.471, 23.448], [5.333, 9.468, 22.059], [6.993, 0.975, 13.708], [6.29, 9.518, 17.984], [6.855, 4.256, 19.412], [9.246, 7.688, 20.23], [3.996, 4.224, 20.26], [6.73, 7.808, 20.022], [0.402, 7.717, 23.875], [10.328, 4.022, 18.401], [5.656, 0.72, 23.873], [9.468, 7.714, 22.348], [5.649, 4.219, 23.879], [7.675, 9.665, 19.7], [4.222, 0.721, 22.347], [2.841, 7.716, 23.818], [6.8, 5.968, 23.451], [5.338, 2.472, 22.058], [4.758, 0.627, 17.868], [5.33, 5.971, 22.064], [2.715, 9.28, 19.744], [2.811, 9.467, 21.862], [2.984, 5.944, 19.675], [10.487, 7.987, 18.569], [5.984, 1.638, 16.811], [1.553, 9.464, 23.443], [4.024, 6.225, 17.998], [8.063, 9.467, 21.863], [2.754, 2.698, 19.709], [0.399, 4.215, 23.877], [9.473, 0.716, 22.345], [6.803, 9.468, 23.445], [3.616, 0.738, 19.954], [9.12, 0.72, 20.254], [1.549, 5.963, 23.447], [3.603, 2.601, 17.921], [1.863, 2.075, 16.611], [3.676, 2.566, 12.749], [1.988, 2.802, 14.703], [0.384, 3.748, 16.459], [8.16, 0.547, 16.163], [8.734, 6.993, 15.498], [2.445, 6.772, 14.976], [5.662, 4.274, 16.999], [9.023, 9.472, 18.202], [6.276, 3.365, 13.628], [6.534, 0.929, 19.619], [1.604, 4.541, 19.28], [1.07, 2.213, 18.704], [8.052, 2.416, 11.804], [1.526, 9.696, 16.381], [10.25, 0.735, 18.577], [1.052, 1.348, 10.108]]}, "structure_after_r2SCAN": {"cell_angstrom": [10.5, 10.5, 29.0], "elements": "O Si O O Si O O O O O O O Si Si O O Si Si O O Si O O O O O O Si Si O Si Si O Si Si Si O Si O O O Si Si O O O O O Si Si O O Si Si O O O O O O Si O O O O Si O O O O Si O O O O Hf O O Hf O O O O O O O Hf O O O O O O Hf O O O O Hf O O O Hf Hf O O Hf Hf O O O O O O O O Hf O Hf O Hf Hf O Hf O Hf O Hf O Hf Hf O Hf O O Hf O Hf Hf O O Hf O Hf Ba O O Ba Ba Ba Ba O O O O O O Mg Mg Ba", "tags": "1110101000100111000001001001111110110001010111110001001000010100101100101222221122111122212121221122121111222111111212221222212121112121222112111111111111111111", "positions_angstrom": [[2.244, 5.098, 10.09], [1.825, 9.596, 12.936], [5.69, 9.443, 12.521], [10.174, 3.996, 5.12], [4.485, 8.7, 11.764], [6.128, 1.006, 5.597], [6.076, 1.388, 10.338], [4.032, 7.667, 8.221], [0.287, 7.834, 7.435], [8.171, 8.088, 7.785], [4.725, 7.173, 11.346], [9.475, 1.37, 5.511], [5.433, 10.312, 6.492], [3.484, 4.206, 9.485], [9.952, 8.582, 9.753], [0.677, 8.822, 12.002], [9.619, 8.668, 8.185], [2.504, 10.096, 6.753], [2.319, 4.42, 5.498], [2.261, 8.677, 5.951], [0.765, 8.012, 5.891], [6.833, 6.832, 9.835], [1.303, 0.606, 6.38], [10.314, 9.224, 5.28], [0.173, 6.347, 11.022], [5.412, 8.695, 6.174], [7.575, 3.194, 5.421], [7.691, 2.498, 13.237], [7.176, 9.939, 12.987], [4.887, 4.93, 9.982], [6.009, 5.029, 13.56], [7.66, 1.129, 10.835], [10.338, 4.087, 9.667], [4.936, 7.294, 6.917], [5.741, 6.062, 10.783], [0.804, 4.858, 10.801], [6.409, 2.52, 7.724], [6.594, 1.3, 8.785], [6.242, 6.45, 7.364], [3.26, 2.73, 10.045], [8.523, 5.543, 8.343], [0.584, 7.879, 10.72], [10.264, 0.127, 6.164], [8.178, 1.155, 9.281], [8.947, 2.886, 14.14], [2.002, 7.869, 9.932], [4.424, 5.052, 13.787], [6.53, 5.512, 12.059], [9.132, 2.937, 5.828], [0.816, 5.0, 5.752], [6.099, 10.469, 7.975], [1.501, 9.345, 14.452], [6.217, 2.586, 6.099], [9.75, 4.507, 8.217], [0.819, 3.854, 12.055], [9.269, 3.171, 7.432], [0.504, 5.069, 7.35], [4.152, 6.164, 6.04], [0.719, 6.55, 5.187], [4.128, 9.406, 10.325], [3.755, 4.588, 6.271], [6.891, 5.59, 14.748], [2.544, 9.824, 8.345], [3.454, 4.271, 7.834], [7.954, 10.218, 11.545], [7.463, 6.754, 8.357], [3.206, 8.681, 12.729], [7.885, 9.12, 14.108], [3.888, 0.28, 6.351], [4.923, 3.544, 5.772], [3.217, 8.633, 9.234], [9.679, 10.195, 7.627], [3.103, 0.701, 16.32], [2.759, 2.705, 21.665], [0.034, 2.696, 21.86], [4.163, 7.946, 22.155], [2.792, 0.948, 23.616], [8.043, 0.948, 23.616], [7.742, 2.737, 19.61], [0.701, 8.001, 16.631], [0.027, 6.193, 21.864], [8.037, 4.447, 23.631], [0.322, 5.768, 14.184], [8.895, 2.684, 17.966], [1.569, 7.693, 19.526], [3.768, 9.341, 17.905], [9.41, 4.443, 22.156], [2.787, 4.445, 23.626], [0.353, 0.942, 23.675], [9.505, 6.168, 18.054], [2.751, 6.191, 21.668], [2.027, 0.557, 12.309], [8.001, 6.191, 21.67], [7.876, 6.253, 19.417], [8.01, 2.707, 21.67], [0.034, 9.691, 21.856], [6.83, 6.709, 17.672], [4.072, 7.918, 20.038], [1.501, 2.696, 23.248], [8.04, 7.944, 23.621], [1.052, 10.002, 18.599], [5.599, 7.951, 23.685], [5.37, 7.965, 18.303], [0.284, 3.891, 14.198], [0.347, 0.98, 16.388], [9.259, 4.397, 20.031], [4.163, 4.447, 22.155], [6.752, 2.699, 23.252], [5.28, 9.696, 21.863], [7.028, 1.011, 13.525], [6.253, 9.73, 17.797], [6.813, 4.468, 19.252], [9.185, 7.907, 20.044], [3.95, 4.46, 20.057], [6.681, 8.026, 19.829], [0.349, 7.944, 23.68], [10.292, 4.228, 18.226], [5.603, 0.947, 23.678], [9.415, 7.942, 22.152], [5.596, 4.447, 23.684], [7.638, 9.878, 19.516], [4.169, 0.949, 22.151], [2.788, 7.944, 23.623], [6.747, 6.196, 23.255], [5.284, 2.7, 21.862], [4.725, 0.83, 17.658], [5.277, 6.199, 21.869], [2.687, 9.506, 19.553], [2.758, 9.695, 21.667], [2.936, 6.17, 19.486], [10.451, 8.189, 18.433], [5.901, 1.802, 16.518], [1.5, 9.692, 23.248], [3.943, 6.466, 17.772], [8.01, 9.694, 21.668], [2.723, 2.92, 19.531], [0.346, 4.443, 23.682], [9.42, 0.944, 22.15], [6.75, 9.696, 23.25], [3.582, 0.953, 19.769], [9.077, 0.942, 20.055], [1.496, 6.191, 23.252], [3.581, 2.783, 17.746], [1.846, 2.249, 16.478], [3.791, 2.539, 12.812], [2.033, 2.989, 14.589], [0.382, 3.953, 16.299], [8.119, 0.685, 16.036], [8.833, 7.076, 15.388], [2.477, 6.832, 15.031], [5.619, 4.456, 16.878], [8.991, 9.67, 18.032], [6.37, 3.39, 13.388], [6.504, 1.166, 19.378], [1.585, 4.77, 19.036], [1.032, 2.423, 18.551], [8.227, 2.375, 11.678], [1.505, 9.854, 16.313], [10.217, 0.946, 18.39], [1.056, 1.435, 10.219]]}, "run_times": ["melt and quench of 2 cells with the learned potential PET-MAD, 64 runs (160 atoms): 1,938 to 5,224 s each on 4 vCPUs (AMD EPYC, Intel Xeon).", "r²SCAN relaxation, 127 runs (160 atoms): 118 to 1,087 s each on 16 vCPUs (AMD EPYC, Intel Xeon).", "HSE06 single point, 4 runs (160 atoms): 480 to 941 s each on 16 vCPUs (AMD EPYC, Intel Xeon)."]}